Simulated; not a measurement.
{"formula": "Zn4MnS5", "space_group": "Cm", "property": "electric field gradients and quadrupole couplings", "method": {"name": "r²SCAN", "program": "dft", "known_error": "In our tests on 74 crystals, none a known magnet or with a U, 83 quadrupole couplings lay typically 10% from the measured ones, but small ones can be far off, and in four salts with nearly degenerate d orbitals Fe's Mössbauer splittings were mostly 1.6 to 3 times too large."}, "notes": ["The gradients are for atoms at rest. Vzz is the tensor's principal value of largest size. A coupling is the size of eQVzz/h, for the isotope's tabulated quadrupole moment Q (Stone, IAEA, INDC(NDS)-0833, 2021). A site's number counts its element's sites in the structure's order.", "The gradients are those of the magnetic state, whose order, uneven filling of the orbitals or slight distortion can give a site a gradient or an asymmetry that the structure's symmetry forbids. Where it makes a site's atoms differ, the largest is given. An NQR line leaves out the hyperfine field of that order, which would split it.", "The remaining notes are on the crystal's structure and ground state.", "r²SCAN can choose the wrong magnetic order, or give one to a crystal that really has none."], "caution": "Some of these results are doubtful; see the notes after them.", "structure": {"cell": {"a": 12.731, "b": 3.821, "c": 9.411, "beta": 119.36}, "sites": [["Zn", "2a", 0, 0, 0], ["Zn", "2a", 0.1998, 0, 0.7963], ["Zn", "2a", 0.403, 0, 0.606], ["Zn", "2a", 0.6042, 0, 0.4028], ["Mn", "2a", 0.8016, 0, 0.2006], ["S", "2a", 0.0068, 0, 0.2525], ["S", "2a", 0.1969, 0, 0.0427], ["S", "2a", 0.4002, 0, 0.8524], ["S", "2a", 0.6003, 0, 0.6488], ["S", "2a", 0.804, 0, 0.4582]], "relaxed_in": "r²SCAN", "starting_structure": "a guess, made by putting other elements into another crystal's structure, and relaxing or resizing it with learned potentials"}, "values": {"sites": {"Zn1": {"Vzz_1e21_V_per_m2": 0.32, "asymmetry": 0.1, "isotope": "67Zn", "quadrupole_coupling_size_MHz": 0.945, "highest_NQR_line_MHz": 0.283}, "Zn2": {"Vzz_1e21_V_per_m2": 0.43, "asymmetry": 0.34, "isotope": "67Zn", "quadrupole_coupling_size_MHz": 1.27, "highest_NQR_line_MHz": 0.374}, "Zn3": {"Vzz_1e21_V_per_m2": 0.37, "asymmetry": 0.73, "isotope": "67Zn", "quadrupole_coupling_size_MHz": 1.09, "highest_NQR_line_MHz": 0.301}, "Zn4": {"Vzz_1e21_V_per_m2": 0.139, "asymmetry": 0.98, "isotope": "67Zn", "quadrupole_coupling_size_MHz": 0.409, "highest_NQR_line_MHz": 0.108}, "Mn": {"Vzz_1e21_V_per_m2": -0.8, "asymmetry": 0.13, "Vzz_axis": "at 53° to its shortest bond (to S)", "isotope": "55Mn", "quadrupole_coupling_size_MHz": 6.36, "highest_NQR_line_MHz": 1.9}, "S1": {"Vzz_1e21_V_per_m2": -2.8, "asymmetry": 0.09, "isotope": "33S", "quadrupole_coupling_size_MHz": 4.71, "highest_NQR_line_MHz": 2.36}, "S2": {"Vzz_1e21_V_per_m2": -2.7, "asymmetry": 0.87, "isotope": "33S", "quadrupole_coupling_size_MHz": 4.53, "highest_NQR_line_MHz": 2.53}, "S3": {"Vzz_1e21_V_per_m2": -0.158, "asymmetry": 0.93, "isotope": "33S", "quadrupole_coupling_size_MHz": 0.265, "highest_NQR_line_MHz": 0.15}, "S4": {"Vzz_1e21_V_per_m2": -0.38, "asymmetry": 0.46, "isotope": "33S", "quadrupole_coupling_size_MHz": 0.642, "highest_NQR_line_MHz": 0.332}, "S5": {"Vzz_1e21_V_per_m2": -2.55, "asymmetry": 0.02, "isotope": "33S", "quadrupole_coupling_size_MHz": 4.28, "highest_NQR_line_MHz": 2.14}}}, "ground_state": {"method": "r²SCAN", "program": "dft", "energy_above_hull_meV_per_atom": 9, "magnetic_order": "antiferromagnetic"}, "notes_on_the_results": {"notes": ["By Löwdin's projections, Mn's d orbitals hold 5.36 electrons, and dxy + dx²−y² − (dxz + dyz)/2 − dz² is −0.02, with z along the axis of Vzz. These counts move charge from anions to cations, so they compare only between sites with like neighbours, and to about 0.03 electron. A positive imbalance makes Vzz more positive, but uneven p orbitals, which aren't counted, often outweigh it.", "Where the asymmetry is near 1, Vzz's sign and axis say little.", "The remaining notes are on the crystal's structure and ground state.", "Without a U, the gap in r²SCAN of a compound with moments on an open d shell can be several times too narrow."]}, "run_times": {"this_property": ["r²SCAN single point with electric field gradients (20 atoms, 120 k-points, spin-polarised): 66 s on 16 vCPUs (AMD EPYC).", "r²SCAN single point (20 atoms, 120 k-points, spin-polarised): 89 s on 16 vCPUs (AMD EPYC).", "Together these used 41 vCPU-minutes."]}}